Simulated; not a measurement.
{"material": "amorphous As₄₀Se₄₃Te₁₇", "nominal_atomic_percent": {"As": 40.0, "Se": 43.0, "Te": 17.0}, "how_its_cells_were_made": "A learned potential (a NEP) cooled 6 melts of about 100 atoms (starting temperature 1200 K) at 0.7 K/ps, under 0.3 GPa, and another, PET-MAD, annealed them. VASP, in r²SCAN+rVV10 without spin, then relaxed each glass's atoms and volume at 0 K. The melts were cooled under a load, which was chosen to bring six trial glasses near their measured densities. So fast a quench leaves more disorder than a real glass has, and the composition may really crystallise or unmix.", "cells": 6, "density": {"method": "The volume that VASP's r²SCAN+rVV10 gave after the learned potential's quench.", "known_error": "It was about 4% under the measured density in 32 chalcogenide glasses and films.", "g_per_cm3": 4.69}, "thermal_conductivity": {"method": "Calculated by the harmonic theory of Allen and Feldman, in r²SCAN+rVV10 without spin, by our plane-wave PAW DFT code. That relaxed each cell's atoms again at its volume, to 0.003 eV/Å, and found its force constants by perturbation theory, at 300 eV and Γ. They were interpolated to 4×4×4 wavevectors, with the long-ranged forces of the Born charges. Those forces are left out in cells 3 and 4, where the filled and empty levels at that k-point, which may be a defect's, lie within 0.5 eV, and the levels there are smeared by 0.05 eV. A mode's diffusivity sums its couplings to the others by the heat flux, and we gave that sum's delta function a Gaussian's standard deviation of 0.35 to 0.37 meV, which is four spacings of the lower half of the modes. The modes have Bose–Einstein statistics, and the structure is frozen at every temperature. Anharmonicity, the long free paths of sound waves, any electrons' heat and a film's interfaces are left out.", "known_error": "It usually reads low, and it failed its check on changes. For about 35 chalcogenide glasses and films at room temperature, it gave a median of about 0.75 of the measured value, and 0.6 to 1.15 for eight in ten. Most bulk selenides read about 0.7, as did Ge₂Sb₂Te₅, the best-measured film, while one laboratory's films and two Te-rich glasses mostly read high. It followed the changes among bulk Ge–Ga–Se glasses, but among like tellurides it did worse than assuming none. Other temperatures are unchecked, and many such glasses soften or crystallise below 600 K.", "numerical_tests": "In tests on about ten chalcogenide cells, another k-point moved the value at 300 K by up to 4%, and the recommended 500 eV by about 1% at most. Leaving out the Born charges' forces lowered it by 2 to 6%. VASP's force constants, with our own sum, gave 7% more in one cell. Twice the atoms moved GeSe₂'s by −1 ± 3%.", "cautions": ["Some of these results are doubtful; see the notes after them."], "at_300_k_w_per_m_k": 0.135, "its_standard_error_over_the_cells": 0.003, "by_cell_at_300_k_w_per_m_k": {"1": 0.132, "2": 0.137, "3": 0.133, "4": 0.129, "5": 0.147, "6": 0.129}, "thermal_diffusivity_at_300_k_mm2_per_s": 0.103, "by_temperature_w_per_m_k": {"100 K": 0.123, "150 K": 0.13, "200 K": 0.133, "250 K": 0.134, "300 K": 0.135, "400 K": 0.135, "500 K": 0.136, "600 K": 0.136}, "notes_on_the_results": {"cautions": ["In cell 2, some interpolated modes away from Γ are imaginary, and are left out."]}}, "minimum_thermal_conductivity": {"method": "Cahill and Pohl's formula, for comparison, with the speeds of sound from Voigt's averages of VASP's r²SCAN+rVV10 elastic constants. For those a learned potential proposed how the ions follow a strain.", "known_error": "It reads high. For about 35 chalcogenides, the value at 300 K was a median 1.3 times the measured one, and 1.1 to 2.1 for eight in ten. Such cells' Young's moduli average about 14% under the measured ones, so the speeds are probably a little low.", "longitudinal_and_transverse_speeds_km_per_s": [2.15, 1.14], "at_300_k_w_per_m_k": 0.25, "at_high_temperature_w_per_m_k": 0.25}, "thermodynamics": {"method": "Our harmonic sums over the same r²SCAN+rVV10 modes of our DFT code, at constant volume.", "known_error": "They weren't checked against measurements. They leave out anharmonicity, expansion, the glass transition and the configurational entropy.", "heat_capacity_j_per_g_k": {"100 K": 0.211, "150 K": 0.247, "200 K": 0.264, "250 K": 0.273, "300 K": 0.279, "400 K": 0.284, "500 K": 0.287, "600 K": 0.288}, "vibrational_entropy_at_300_k_j_per_k_and_mole_of_atoms": 43.5, "zero_point_energy_mev_per_atom": 24.5}, "vibrations": {"method": "Our sums over the same harmonic r²SCAN+rVV10 modes and Allen–Feldman diffusivities of our DFT code, with the cells pooled. A participation ratio is 1 where all atoms share a mode's energy equally.", "known_error": "They weren't checked against measurements. In four cells of various glasses, VASP's wavenumbers agreed within about 5 cm⁻¹ (root mean square). So small a cell describes the lowest band poorly, and overstates a localised mode's participation ratio.", "columns": ["per cent of the modes", "their mean diffusivity in mm²/s", "per cent of the conductivity at 300 K", "their mean participation ratio at Γ", "per cent of the infrared intensity at Γ, by the Born charges of cells 1, 2, 5 and 6"], "by_wavenumber_per_cm": {"0 to 20": [3.4, 0.419, 14.3, 0.4, 0.4], "20 to 40": [10.5, 0.257, 27.4, 0.45, 1.6], "40 to 60": [11.6, 0.178, 20.8, 0.45, 2.3], "60 to 80": [11.2, 0.13, 14.6, 0.43, 4.0], "80 to 100": [9.9, 0.093, 9.2, 0.37, 3.6], "100 to 120": [7.4, 0.053, 3.9, 0.3, 3.1], "120 to 140": [4.8, 0.026, 1.2, 0.16, 3.0], "140 to 160": [3.0, 0.014, 0.4, 0.08, 7.1], "160 to 180": [2.2, 0.019, 0.4, 0.06, 8.7], "180 to 200": [5.2, 0.021, 1.0, 0.09, 15.0], "200 to 220": [8.3, 0.033, 2.5, 0.17, 24.0], "220 to 240": [8.9, 0.027, 2.2, 0.18, 14.2], "240 to 260": [8.9, 0.019, 1.5, 0.15, 8.0], "260 to 280": [4.4, 0.012, 0.5, 0.1, 4.9], "280 to 300": [0.3, 0.002, 0.0, 0.04, 0.1]}}, "dielectric_response": {"method": "Perturbation theory in r²SCAN+rVV10 by our DFT code, on one shifted k-point, with the ions' part from the harmonic modes at Γ. One soft mode can dominate that part in a cell, so these are medians over cells 1, 2, 5 and 6.", "known_error": "These weren't checked against measurements, and defect levels in a quenched cell's gap can inflate them. In 99 chalcogenide cells the electronic constant was a median 6% above that of a method in VASP, and the static one 9%. In cells 5 and 6, the program warned that the k-points may be too few for this response.", "electronic_dielectric_constant": 10.2, "static_dielectric_constant": 15.2, "mean_born_charges_e": {"As": 1.47, "Se": -1.28, "Te": -0.29}}, "run_times": ["r²SCAN+rVV10 relaxation, perturbation theory with a field and Allen–Feldman sums in our DFT code, 4 runs (100 atoms): 1,110 to 1,272 s each on 16 vCPUs (AMD EPYC).", "r²SCAN+rVV10 relaxation, perturbation theory and Allen–Feldman sums in our DFT code, 2 runs (100 atoms): 961 to 1,045 s each on 16 vCPUs (AMD EPYC)."]}